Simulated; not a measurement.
{"formula": "BaCaLa", "space_group": "P4/nmm", "property": "orbital make-up of the electronic states", "method": {"name": "r²SCAN, with Löwdin's projections of the states", "program": "our DFT code", "known_error": "In our tests on 61 crystals, our DFT code and VASP agreed within 0.05 eV on a centre and 1 point on a share nine times in ten, but another choice of orbitals often changes a share by 10 to 60% of itself, and typically moves a centre by 0.1 eV, or by 0.3 for an early metal's d and 0.7 for a metal's p."}, "notes": ["Our DFT code projects the states on free atoms' orbitals, made orthogonal by Löwdin's method, and our own script averages over energy, so counts and shares are approximate.", "A shell's centre is the mean energy of the middle 80% of its filled states, over all its element's atoms, and its marks are the means around their 10% and 90% points. Its count includes its share of the bonds, so a formally empty shell has one too.", "Energies are from the Fermi level, and states are counted down to −12 eV, or −17 for Ba 5p and La 5d. A shell may have gaps between its marks, so its centre is a mean and needn't be a level. Weight in a distant band can pull a mark far out, and the centre too.", "Densities of states are of both spins, and are converged to about 5%, except beside narrow peaks and in dips. Those at the Fermi level are averaged over about 0.1 eV, so beside a steep edge they take in its tail.", "The rest of the states lies in shells that aren't named, such as most elements' outer s, or in no orbital, as between the atoms. Most metals' empty p shells aren't projected on, so their neighbours' counts and shares take in part of that weight.", "The empty d shells of Ba and Ca are projected on for the shares, and not for the counts.", "The d shells of Ba, Ca and La are wide enough to take in part of the neighbours' states, so their weight in the filled states and at the Fermi level can be too high.", "The f shell of La is empty in the free atom, so its count is mixed in from other states, and its weight in the filled states and at the Fermi level depends much on the projection.", "These states are calculated without spin–orbit coupling, which would split Ba 5p."], "caution": "The crystal's structure or ground state is in some doubt; see the notes after the results.", "structure": {"origin_choice": 2, "cell": {"a": 4.05, "c": 17.767}, "sites": [["Ba", "2c", 0.25, 0.25, 0.1038], ["Ca", "2c", 0.25, 0.25, 0.7179], ["La", "2c", 0.25, 0.25, 0.4338]], "relaxed_in": "r²SCAN", "starting_structure": "a calculated one from the Alexandria database"}, "values": {"filled_shells": {"Ba 5p": {"electrons_per_atom": 6.0, "centre_eV": -14.56, "lower_mark_eV": -14.9, "upper_mark_eV": -14.3}, "La 5d": {"electrons_per_atom": 2.4, "centre_eV": -0.81, "lower_mark_eV": -1.5, "upper_mark_eV": -0.2}, "La 4f": {"electrons_per_atom": 0.1, "centre_eV": -0.63, "lower_mark_eV": -1.4, "upper_mark_eV": -0.1}}, "states_at_the_fermi_level_per_eV_per_atom": 0.98, "mean_states_per_eV_per_atom_in_ranges_from_the_fermi_level": {"−1.5 to 0 eV": 1.19, "−0.3 to 0 eV": 1.16, "0 to 0.3 eV": 1.06, "0 to 1.5 eV": 1.81}, "shares_at_the_fermi_level_percent": {"Ba 5d": 39, "La 5d": 28, "Ca 3d": 16, "La 4f": 2, "the rest": 15}, "states_at_the_fermi_level_per_eV_per_atom_of_its_element": {"Ba 5d": 1.13, "Ca 3d": 0.46, "La 5d": 0.82, "La 4f": 0.067}}, "ground_state": {"method": "r²SCAN", "program": "our DFT code", "energy_above_hull_meV_per_atom": 34, "magnetic_order": "antiferromagnetic"}, "notes_on_the_results": {"notes": ["Within 1.5 eV of the Fermi level the density of states, per eV and atom and averaged over about 0.1 eV, is highest (2.77) at +1.25 eV. Within 1.5 eV of the Fermi level it is lowest (0.77) at the lower end of that range.", "The remaining notes are on the crystal's structure and ground state.", "The crystal's relaxation began in space group Pmmn with 6 atoms in the primitive cell, and ended within 0.03 Å of the higher symmetry of space group P4/nmm.", "DFT often gives a metal weak moments that the real one lacks, so this one's may not be real."]}, "run_times": {"this_property": ["Our DFT code, r²SCAN single point with density of states, 2 runs (12 atoms, 243 k-points, 768-point k-mesh for the density of states, spin-polarised): 35 to 41 min each on 16 vCPUs (AMD EPYC).", "Of these, the runs added for the analysis of the shells (methods run: r²SCAN) used 9.3 vCPU-hours.", "Of these, the runs added for the analysis of the Fermi level (methods run: r²SCAN) used 11 vCPU-hours.", "A calculation may also rest on runs that weren't added for it."]}}